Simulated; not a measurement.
{"material": "amorphous Al₄₄Ta₃₉Hf₁₇ oxide", "nominal_atomic_percent": {"Al": 14.79, "Hf": 5.71, "O": 66.39, "Ta": 13.11}, "how_its_cells_were_made": "The learned potential PET-MAD-S 1.6 cooled 6 melts of about 101 atoms (starting temperature 3800 to 4500 K) at 83 to 98 K/ps, with its pressure corrected to DFT's, to 45% of their starting temperature, and then to 300 K in a few ps. VASP, in r²SCAN+rVV10 without spin, then relaxed each glass's atoms and volume at 0 K. Springs kept the hot anions from pairing. So fast a quench leaves more disorder than a real glass has, and the composition may really crystallise or unmix.", "cell": "Number 2 of 6. One cell's values scatter about the glass's.", "atoms_in_the_cell": {"Al": 15, "Hf": 6, "O": 67, "Ta": 13}, "structure": {"method": "A learned potential's quench, last relaxed in r²SCAN+rVV10 by our DFT code.", "cubic_cell_side_angstrom": 10.758, "positions_angstrom": {"Al": [[6.6, 3.28, 9.17], [3.3, 7.09, 2.86], [1.01, 1.0, 5.06], [8.24, 0.07, 1.92], [6.23, 5.9, 4.41], [2.44, 1.12, 2.4], [3.08, 1.85, 7.24], [6.16, 7.31, 2.17], [1.06, 4.68, 0.34], [5.24, 10.59, 1.57], [3.92, 4.72, 6.07], [10.0, 9.52, 6.6], [8.78, 1.14, 4.73], [9.45, 2.34, 0.15], [2.77, 6.25, 8.59]], "Hf": [[5.47, 10.54, 8.86], [4.61, 8.09, 10.72], [6.71, 2.79, 2.64], [6.19, 2.8, 6.19], [3.46, 10.09, 4.55], [4.99, 7.97, 6.94]], "O": [[0.71, 2.68, 4.74], [6.13, 7.4, 5.38], [8.59, 8.9, 5.71], [5.73, 6.46, 0.73], [4.96, 6.46, 3.23], [5.37, 3.84, 1.71], [4.65, 10.36, 10.7], [1.68, 0.17, 3.67], [0.03, 3.43, 10.22], [1.72, 7.7, 8.63], [7.87, 1.43, 6.24], [0.49, 5.03, 6.7], [2.98, 8.37, 3.94], [2.57, 2.81, 2.8], [8.48, 3.43, 1.33], [8.46, 9.44, 0.87], [10.32, 8.78, 9.92], [10.34, 4.91, 4.29], [1.73, 10.07, 9.86], [1.72, 6.17, 2.81], [7.36, 4.88, 3.41], [1.8, 2.79, 7.93], [10.42, 7.69, 7.11], [3.33, 9.11, 6.43], [0.85, 9.99, 7.2], [2.76, 4.76, 4.8], [9.99, 0.79, 9.79], [4.05, 6.26, 9.75], [9.71, 5.34, 8.71], [8.12, 2.5, 9.69], [9.36, 6.27, 2.15], [7.44, 7.68, 3.29], [9.81, 2.48, 7.69], [5.66, 8.9, 1.74], [6.08, 9.59, 7.22], [3.61, 6.13, 7.07], [5.59, 4.72, 5.5], [9.62, 1.01, 1.42], [5.49, 9.94, 4.61], [2.82, 4.54, 0.63], [4.93, 3.41, 9.74], [5.96, 2.23, 4.33], [6.68, 0.93, 1.7], [8.66, 2.61, 3.74], [3.99, 0.35, 2.65], [8.63, 7.37, 9.08], [8.95, 10.12, 7.95], [8.44, 5.92, 6.26], [3.21, 7.71, 1.24], [2.61, 0.93, 5.84], [6.21, 6.74, 7.94], [0.36, 6.43, 0.33], [7.37, 0.18, 9.59], [1.43, 5.27, 9.19], [0.29, 4.12, 1.97], [6.28, 1.69, 8.1], [7.02, 4.93, 9.82], [6.49, 8.65, 9.8], [1.48, 0.94, 0.99], [0.31, 9.02, 1.69], [8.11, 10.56, 3.67], [10.56, 7.5, 4.25], [10.19, 0.31, 5.44], [7.2, 3.95, 7.54], [3.6, 0.5, 8.22], [4.11, 8.7, 8.78], [4.23, 3.07, 6.76]], "Ta": [[9.18, 4.46, 2.79], [0.2, 7.28, 2.39], [0.29, 3.79, 8.22], [10.16, 6.31, 5.79], [10.68, 7.02, 9.26], [8.43, 1.22, 8.18], [7.13, 8.99, 4.62], [4.62, 4.77, 0.22], [1.48, 4.0, 3.68], [0.29, 10.48, 0.3], [2.37, 9.62, 8.14], [8.26, 9.21, 9.77], [7.69, 5.75, 8.3]]}}, "density": {"method": "The volume that VASP's r²SCAN+rVV10 gave after the learned potential's quench.", "known_error": "It was 4% from the measured density (root mean square) in 45 oxide glasses and dense films.", "g_per_cm3": 6.54}, "thermal_conductivity": {"method": "Calculated by the harmonic theory of Allen and Feldman, in r²SCAN+rVV10 without spin, by our plane-wave PAW DFT code. That relaxed the cell's atoms again at its volume, to 0.003 eV/Å, and found its force constants by perturbation theory, at 500 eV and Γ. They were interpolated to 4×4×4 wavevectors, with the long-ranged forces of the Born charges. A mode's diffusivity sums its couplings to the others by the heat flux, and we gave that sum's delta function a Gaussian's standard deviation of 1.3 meV, which is four spacings of the lower half of the modes. The modes have Bose–Einstein statistics, and the structure is frozen at every temperature. Anharmonicity, the long free paths of sound waves, any electrons' heat and a film's interfaces are left out.", "known_error": "It usually reads low, and it failed its check on films. For about 55 bulk oxide glasses at room temperature, it gave a median 0.8 of the measured value, and 0.65 to 1.1 for eight in ten. About a quarter of those were measured as diffusivities, which we multiplied by our own heat capacities. For 19 oxide and nitride films the median was 0.8 too, but that range was 0.5 to 1.6, and it predicted the changes between one laboratory's films no better than assuming none. In–Zn and In–Ga–Zn oxides read 0.45 to 0.75, and no oxide of Hf or Zr could be checked. Other temperatures are nearly unchecked, and the cold values can be much lower still, as Si₃N₄'s was at 100 K.", "at_300_k_w_per_m_k": 0.759, "along_x_y_and_z_at_300_k_w_per_m_k": [0.754, 0.719, 0.803], "by_temperature_w_per_m_k": {"100 K": 0.344, "150 K": 0.493, "200 K": 0.607, "250 K": 0.693, "300 K": 0.759, "400 K": 0.845, "500 K": 0.896, "600 K": 0.928}}, "dielectric_response": {"method": "Perturbation theory in r²SCAN+rVV10 by our DFT code, on a shifted 2×2×2 mesh, with the ions' part from the harmonic modes at Γ. One soft mode can dominate that part in a cell.", "known_error": "These weren't themselves checked against measurements. In 356 oxide cells both constants were a median 2% above those of a method in VASP, whose static constant erred by about 25% against measured oxides. That one was 1.6 to 1.8 times too high for five of nine films with much La or Zr, and only 0.4 to 0.6 of the four highest measured constants, those of Nb₂O₅, SrTa₂O₆, LaLuO₃ and a bismuth borate.", "electronic_dielectric_constant": 3.75, "static_dielectric_constant": 14.7, "mean_born_charges_e": {"Al": 3.04, "Hf": 4.79, "O": -2.22, "Ta": 5.72}}, "run_times": ["r²SCAN+rVV10 relaxation, perturbation theory with a field and Allen–Feldman sums in our DFT code (101 atoms): 548 s on 16 vCPUs (AMD EPYC)."]}